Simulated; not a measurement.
{"material": "P4₂/mnm IrO₂(100) on P6₃/mmc Hf(0001)", "family": "joints between two conductors", "design": {"substrate": "Hf", "film": "IrO2", "fit": 1}, "method": "One abrupt interface between two stoichiometric slabs in vacuum, at 0 K, with the film strained to the substrate. Indices are on the axes of each space group's standard setting. Each crystal was relaxed beforehand in r²SCAN+rVV10 in VASP. The learned potential PET-MAD ranked its faces and endings, and with D3 chose the arrangement, and but for magnetic metals and some other magnets set the film's thinning and inner displacements and each slab's far face, which DFT holds as they are. r²SCAN+rVV10 in our DFT code (PAW, 480 eV, dipole correction) relaxed up to 6 Å on each side of the interface, and the same atoms of each slab alone, for up to three pairs of endings. The values are those of the pair with the highest work of separation less the cost of its two cuts, which is the potential's less what the bare slabs gain in DFT.", "check_against_measurements": {"summary": "The works were compared with published values for 30 pairs. The 6 pairs of solid elements, whose values rest on estimated surface energies, were 0.27 J/m² off (root mean square), but the 24 of a metal on a carbide, nitride or boride, mostly measured as liquid drops and then raised by 28% (the median by which the solid metals' calculated surface energies exceed their liquids' measured surface tensions), were 1.3 J/m² too high on average, and their differences hardly beat predicting none (1.15 against 1.26 J/m²). The work functions of 41 faces, nearly all of elements, were 0.31 eV off, and 0.11 eV too low on average. Works between other compounds, and the distance, are unchecked. About a fifth of the library was added after this comparison: most of its magnets, ordered alloys and semimetals, every crystal of over 24 atoms, and those with Pr, Nd or a noble gas.", "properties": {"work of separation": {"bar": "missed, with an error in a change of 1.18 J/m², against a bar of 0.45 and 1.44 for predicting no change", "least_change_taken_as_resolved": "1.45 J/m²"}, "contact potential": {"bar": "missed, with an error in a change of 0.41 eV, against a bar of 0.30 and 0.82 for predicting no change", "least_change_taken_as_resolved": "0.45 eV"}}}, "warnings": ["Nothing tests how far the two crystals would react in time, or whether this interface could be grown. Other faces, endings or oxygen contents can give very different values."], "caution": "Some of these results are doubtful; see the notes after them.", "substrate": {"formula": "Hf", "space_group": "P6_3/mmc", "lattice_lengths_A": [3.183, 3.183, 5.022], "face": "(0001)", "cells_in_the_ending": 1, "outer_planes_before_relaxing": "Hf, Hf at 2.5 Å", "bare_work_function_eV": 4.63}, "film": {"formula": "IrO2", "space_group": "P4_2/mnm", "lattice_lengths_A": [4.47, 4.47, 3.159], "face": "(100)", "cells_in_the_ending": 1, "outer_planes_before_relaxing": "O, Ir at 0.9 Å, O at 1.7 Å, O at 2.2 Å", "on_the_relaxed_bare_face": "each element's outermost atom lies at a depth of 0.0 Å for O and 0.9 Å for Ir", "note": "The lattice lengths are the unstrained crystal's, and the bare levels the strained film's.", "bare_work_function_eV": 6.16}, "fit": "5 cells of IrO₂(100) on 8 of Hf(0001), with [001] along [11-20], in 70.2 Å² and 130 atoms; the film is strained by +0.8% and −1.3% in the plane and +0.8% along its normal", "values": {"work_of_separation_J_per_m2": 7.44, "shortest_distance_across_A": 1.98, "contact_potential_eV": 1.53}, "standard_errors": {}, "definitions": {"work_of_separation_J_per_m2": "The energy to part the interface into two relaxed slabs, with the film still strained.", "shortest_distance_across_A": "The shortest distance between an atom of the substrate and one of the film.", "contact_potential_eV": "The film's work function less the substrate's, on the bare faces that join."}, "search": ["the learned potential PET-MAD, with D3's dispersion, relaxed 32 placings, and has a work of separation of 6.59 J/m² for this one", "Hf ends, before relaxing and in one cell of its face, in Hf, Hf at 2.5 Å", "IrO₂ ends, before relaxing and in one cell of its face, in O, Ir at 0.9 Å, O at 1.7 Å, O at 2.2 Å"], "other_endings": [], "bonding": "shortest distance across 1.98 Å (O–Hf, the film's atom first); contacts within 1.17 times their covalent radii and 0.7 Å of both atoms' shortest: O–Hf 27.1 per nm² at 1.98–2.37 Å, Ir–Hf 11.4 per nm² at 2.56–2.77 Å", "structure": {"cell_A": [[3.183, 0.0, 0.0], [-0.0, 22.051, 0.0], [0.0, 0.0, 38.4]], "symbols": "Hf Hf Hf Hf Hf Hf Hf Hf Hf Hf Hf Hf Hf Hf Hf Hf Hf Hf Hf Hf Hf Hf Hf Hf Hf Hf Hf Hf Hf Hf Hf Hf Hf Hf Hf Hf Hf Hf Hf Hf O Ir O O Ir O O Ir O O Ir O O Ir O O Ir O O Ir O O Ir O O Ir O O Ir O O Ir O O Ir O O Ir O O Ir O O Ir O O Ir O O Ir O O Ir O O Ir O O Ir O O Ir O O Ir O O Ir O O Ir O O Ir O O Ir O O Ir O O Ir O O Ir O O Ir O", "substrate_atoms": 40, "positions_from_the_learned_potential_A": [[1.59, 0.92, 6.79], [3.18, 1.84, 9.21], [1.59, 0.92, 11.78], [0.01, 1.87, 14.46], [1.59, 1.56, 17.99], [3.18, 3.67, 6.79], [1.59, 4.59, 9.21], [3.18, 3.68, 11.78], [1.59, 4.64, 14.17], [0.0, 4.04, 16.61], [1.59, 6.43, 6.79], [3.18, 7.35, 9.21], [1.59, 6.43, 11.78], [3.18, 7.34, 14.63], [1.59, 6.63, 17.56], [3.18, 9.19, 6.79], [1.59, 10.11, 9.21], [3.18, 9.19, 11.78], [1.59, 10.11, 14.34], [0.0, 9.49, 16.91], [1.59, 11.94, 6.79], [3.18, 12.86, 9.21], [1.59, 11.94, 11.78], [3.18, 12.91, 14.15], [1.59, 12.22, 16.56], [3.18, 14.7, 6.79], [1.59, 15.62, 9.21], [-0.0, 14.7, 11.78], [1.6, 15.58, 14.09], [0.01, 14.54, 18.77], [1.59, 17.46, 6.79], [3.18, 18.37, 9.21], [1.59, 17.46, 11.78], [3.18, 18.41, 14.64], [1.6, 16.61, 16.77], [3.18, 20.21, 6.79], [1.59, 21.13, 9.21], [-0.0, 20.21, 11.78], [1.59, 21.13, 14.22], [1.59, 19.66, 17.1], [3.18, 6.47, 31.61], [1.59, 5.9, 30.63], [3.18, 4.97, 29.8], [1.59, 7.17, 29.2], [3.18, 8.07, 28.38], [1.59, 4.54, 27.54], [3.18, 6.74, 26.94], [1.59, 5.86, 26.1], [3.18, 4.97, 25.29], [1.59, 7.18, 24.66], [3.18, 8.05, 23.86], [1.59, 4.55, 23.04], [3.18, 6.74, 22.38], [1.59, 5.81, 21.57], [3.18, 4.92, 20.76], [1.59, 6.94, 19.86], [3.18, 7.98, 19.21], [1.59, 4.59, 18.21], [3.18, 2.06, 31.61], [1.59, 1.49, 30.63], [3.18, 0.56, 29.8], [1.59, 2.76, 29.2], [3.18, 3.66, 28.38], [1.59, 0.13, 27.54], [3.18, 2.33, 26.94], [1.59, 1.45, 26.1], [3.18, 0.56, 25.29], [1.59, 2.77, 24.66], [3.18, 3.65, 23.84], [1.59, 0.16, 23.05], [3.18, 2.34, 22.4], [1.59, 1.42, 21.58], [3.18, 0.59, 20.71], [1.59, 2.57, 19.88], [3.18, 3.59, 19.16], [1.59, 21.64, 17.63], [3.18, 19.7, 31.61], [1.59, 19.13, 30.63], [3.18, 18.2, 29.8], [1.59, 20.4, 29.2], [3.18, 21.3, 28.38], [1.59, 17.77, 27.54], [3.18, 19.97, 26.94], [1.59, 19.09, 26.1], [3.18, 18.2, 25.29], [1.59, 20.41, 24.66], [3.18, 21.31, 23.84], [1.59, 17.82, 23.01], [3.18, 20.04, 22.37], [1.59, 19.16, 21.55], [3.18, 18.26, 20.77], [1.59, 20.44, 19.97], [3.18, 21.08, 18.91], [1.59, 17.96, 18.34], [3.18, 15.29, 31.61], [1.59, 14.72, 30.63], [3.18, 13.79, 29.8], [1.59, 15.99, 29.2], [3.18, 16.89, 28.38], [1.59, 13.36, 27.54], [3.18, 15.56, 26.94], [1.59, 14.68, 26.1], [3.18, 13.79, 25.29], [1.59, 16.0, 24.66], [3.18, 16.91, 23.84], [1.59, 13.36, 23.03], [3.18, 15.59, 22.42], [1.59, 14.7, 21.64], [3.18, 13.85, 20.7], [1.59, 15.85, 19.88], [3.18, 17.02, 19.13], [1.6, 13.14, 18.41], [3.18, 10.88, 31.61], [1.59, 10.31, 30.63], [3.18, 9.38, 29.8], [1.59, 11.58, 29.2], [3.18, 12.48, 28.38], [1.59, 8.95, 27.54], [3.18, 11.15, 26.94], [1.59, 10.27, 26.1], [3.18, 9.38, 25.29], [1.59, 11.59, 24.66], [3.18, 12.47, 23.83], [1.59, 8.97, 23.11], [3.18, 11.15, 22.35], [1.59, 10.15, 21.6], [3.18, 9.19, 20.9], [1.59, 11.05, 19.84], [0.0, 11.85, 18.99], [1.59, 8.86, 18.22]], "relaxed_positions_A": [[1.59, 0.92, 6.79], [3.18, 1.84, 9.21], [1.59, 0.92, 11.78], [-0.0, 1.88, 14.46], [1.57, 1.61, 17.78], [3.18, 3.67, 6.79], [1.59, 4.59, 9.21], [3.18, 3.68, 11.78], [1.58, 4.67, 14.12], [-0.02, 4.09, 16.54], [1.59, 6.43, 6.79], [3.18, 7.35, 9.21], [1.59, 6.43, 11.78], [3.17, 7.37, 14.45], [1.58, 6.71, 17.48], [3.18, 9.19, 6.79], [1.59, 10.11, 9.21], [3.18, 9.19, 11.78], [1.6, 10.12, 14.3], [0.01, 9.78, 16.97], [1.59, 11.94, 6.79], [3.18, 12.86, 9.21], [1.59, 11.94, 11.78], [3.22, 12.85, 14.07], [1.6, 12.6, 16.59], [3.18, 14.7, 6.79], [1.59, 15.62, 9.21], [0.0, 14.7, 11.78], [1.61, 15.55, 14.08], [-0.03, 14.39, 18.88], [1.59, 17.46, 6.79], [3.18, 18.37, 9.21], [1.59, 17.46, 11.78], [3.17, 18.33, 14.55], [1.56, 16.57, 16.83], [3.18, 20.21, 6.79], [1.59, 21.13, 9.21], [0.0, 20.21, 11.78], [1.59, 21.12, 14.21], [1.56, 19.7, 17.12], [3.14, 6.49, 31.51], [1.55, 5.93, 30.54], [3.14, 4.99, 29.71], [1.55, 7.2, 29.1], [3.14, 8.09, 28.28], [1.55, 4.56, 27.44], [3.14, 6.77, 26.85], [1.55, 5.89, 26.01], [3.14, 5.0, 25.19], [1.55, 7.2, 24.57], [3.14, 8.07, 23.75], [1.55, 4.54, 22.92], [3.15, 6.75, 22.29], [1.56, 5.84, 21.47], [3.15, 4.93, 20.65], [1.57, 7.0, 19.8], [3.16, 8.03, 19.12], [1.57, 4.71, 18.11], [3.14, 2.08, 31.51], [1.55, 1.52, 30.54], [3.14, 0.58, 29.71], [1.55, 2.79, 29.1], [3.14, 3.68, 28.28], [1.55, 0.15, 27.44], [3.14, 2.36, 26.85], [1.55, 1.48, 26.01], [3.14, 0.59, 25.19], [1.55, 2.79, 24.57], [3.14, 3.66, 23.73], [1.55, 0.19, 22.96], [3.15, 2.34, 22.28], [1.56, 1.42, 21.47], [3.15, 0.55, 20.64], [1.56, 2.51, 19.71], [3.16, 3.58, 19.07], [1.56, 21.68, 17.7], [3.14, 19.72, 31.51], [1.55, 19.16, 30.54], [3.14, 18.23, 29.71], [1.55, 20.43, 29.1], [3.14, 21.32, 28.28], [1.55, 17.79, 27.44], [3.14, 20.0, 26.85], [1.55, 19.12, 26.01], [3.14, 18.23, 25.19], [1.55, 20.43, 24.57], [3.14, 21.33, 23.76], [1.55, 17.83, 22.94], [3.15, 20.05, 22.31], [1.55, 19.17, 21.51], [3.15, 18.26, 20.74], [1.56, 20.45, 19.97], [3.15, 21.09, 18.91], [1.56, 18.01, 18.32], [3.14, 15.31, 31.51], [1.55, 14.75, 30.54], [3.14, 13.82, 29.71], [1.55, 16.02, 29.1], [3.14, 16.91, 28.28], [1.55, 13.38, 27.44], [3.14, 15.59, 26.85], [1.55, 14.71, 26.01], [3.14, 13.82, 25.19], [1.55, 16.02, 24.57], [3.14, 16.93, 23.76], [1.55, 13.39, 22.99], [3.14, 15.63, 22.34], [1.55, 14.71, 21.59], [3.15, 13.76, 20.75], [1.56, 15.86, 19.83], [3.15, 17.01, 19.09], [1.55, 14.51, 17.54], [3.14, 10.9, 31.51], [1.55, 10.34, 30.54], [3.14, 9.4, 29.71], [1.55, 11.61, 29.1], [3.14, 12.5, 28.28], [1.55, 8.97, 27.44], [3.14, 11.18, 26.85], [1.55, 10.3, 26.01], [3.14, 9.41, 25.19], [1.55, 11.61, 24.57], [3.14, 12.49, 23.76], [1.55, 8.94, 22.96], [3.12, 11.15, 22.34], [1.52, 10.27, 21.52], [3.12, 9.36, 20.74], [1.46, 11.47, 20.02], [-0.33, 11.76, 18.66], [1.57, 8.93, 18.14]], "largest_force_eV_per_A": 0.077}, "notes_on_the_results": {"warnings": ["The joined cell has rearranged, moving an atom of Hf in Hf by 2.1 Å and an atom of O in IrO₂ by 1.4 Å, and another search could end elsewhere.", "The crystals have begun to react or mix, and the values include that. These atoms have lost at least half of their shortest bonds to their own crystal, and are bonded to the other: 1 O of IrO₂ (from Ir to Hf) and 1 Ir of IrO₂ (from O to Hf)."]}, "run_times": ["structure search with the learned potential PET-MAD and D3 (130 atoms): 580 s on 16 vCPUs (AMD EPYC).", "r²SCAN+rVV10 relaxation of a slab in our DFT code, 4 runs (40 to 130 atoms): 207 to 3,471 s each on 16 vCPUs (AMD EPYC).", "r²SCAN+rVV10 single point of a slab in our DFT code, 3 runs (40 to 130 atoms): 88 to 452 s each on 16 vCPUs (AMD EPYC)."]}